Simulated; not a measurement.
{"property": "core-level binding energies and their shifts (XPS)", "surface": "bare rutile TiO₂(110)", "species": "What this step leaves on the surface.", "step": "Dissociative adsorption, on bare rutile TiO₂(110): MeOH dissociates at a bond to H", "equation": "MeOH → OMe* + H*", "notation": "A star marks what is bound to the surface.", "molecules": ["MeOH, methanol"], "structure_from": "r²SCAN+rVV10 in our DFT code relaxed it, after a search with a learned potential. In that functional the step's energy is -1.55 eV, where a negative one is downhill. That doesn't show that the step occurs, and the product may have lower forms.", "series": ["Core levels after a step on several surfaces: MeOH dissociates at a bond to H, changing the surface", "Core levels after a step on bare rutile TiO₂(110): HY dissociates at a bond to H, changing the molecule HY"], "slab": "The slab was cut from the bulk crystal, with 3 trilayers, of which the lowest is held. Its back has split water, which stands in for the crystal below. Here its cell has 79 O, 36 Ti, 16 H and C in all, on 1.15 nm², which makes 0.87 of the added species per nm². Binding on this face swings with the number of layers. On the bare slab, split water is bound about 0.1 eV (8%) more strongly than the mean for six and seven layers, and NH₃ within 2% of it. The slab's highest filled level lies in its lower half, about 0.3 eV inside the upper half's gap.", "definition": "A binding energy is the energy that takes one electron out of that atom's core shell, with the other electrons relaxed and the nuclei held, as in the main line of an X-ray photoelectron spectrum (XPS). It counts from the clean face's vacuum level, with the substrate's own lines held where they are on the clean face, as spectra are aligned in practice. A measured spectrum counts from the sample's Fermi level, and so lies several eV lower, so it's the distances between the lines here, the substrate's included, that compare with one. A shift is this line less the other, so that a positive one is a higher binding energy. Its initial-state part is the change in the depth of the shell's Kohn–Sham level without a hole, and its final-state part is the rest, which is negative where the hole is better screened. Satellites, multiplets and vibrations are left out.", "method": "Plane-wave PAW DFT in VASP 6.6.1, in r²SCAN, HSE06 and PBEsol, all on that one structure, with a cutoff of 450 eV, real-space projectors, Gaussian smearing of 0.05 eV, a shifted 2×2 mesh, and the Coulomb kernel cut off across the vacuum. The PAW files are O, Ti_sv, H and C. Each energy is the difference of two self-consistent total energies, with and without the hole (ΔSCF). The hole is spherical and has no spin, and the rest of the core is frozen. The runs have no spin. The electron leaves the slab. Our own classical correction turns the thin slab, with a hole in every cell, into a thick solid with one hole. It treats the hole as a charge in a layered dielectric (after Komsa and Pasquarello, Phys. Rev. Lett. 110, 095505, 2013), whose permittivity is the slab's own answer to a field in r²SCAN. With a hole the bands' fillings are held, with few or no empty bands, so VASP's warnings of too few bands and of their order are expected. The energy is minimised until a step gains under 3 meV, or for at most 16 steps (twice, if those still gain over 30), in PBEsol from the ground state's orbitals, and then in each other functional from the last one's. That aims at the state which grows out of the ground state, though where the hole pulls an empty level down, electrons can drift into it. HSE06 took one point of that mesh, plus r²SCAN's change from there to the whole mesh. Charges are Bader's, from critic2, and count the hole's own. They're only a rough guide to a shift, since a hole makes its atom's basin swell, and the border between two atoms of one element moves easily. So a species' gain of Bader electrons overstates what the hole draws from the slab, most of all where its atom is bonded to the surface. A bond here is a distance within about 0.4 Å of the sum of two covalent radii.", "scale": "The calculation gives only differences, so each functional is made to match one measured line of each element, which no shift depends on: O 1s at 539.9 eV in H2O gas (as given by Ozaki et al., 2016); C 1s at 290.84 eV in CH4 gas (as given by Wang and Chong, 2025); Ti 2p3/2 at 453.8 eV from the Fermi level in titanium (as given by the X-Ray Data Booklet), with HSE06 made to match r²SCAN on TiCl4 gas instead. ", "known_errors": "Our lab check was on OH, water and small molecules on oxides, half of them on TiO₂. r²SCAN missed 14 measured shifts between two lines of one element in one sample by 0.30 eV on average, or 11% of their mean size (HSE06 by 0.31 eV and PBEsol by 0.29 eV), and by 1.1 at most, and had the right sign in 14 of the 14 of 0.2 eV or more. It missed 4 distances between lines of unlike elements by 0.34 eV on average, or 0.16% (HSE06 by 0.26 eV and PBEsol by 0.53 eV), and by 0.5 at most. That met our own marks. A transition metal's own line in a compound is less sure: r²SCAN missed 6 measured shifts of Ti, Cr, Fe and Co between gases by 0.45 eV on average, or 18% (HSE06 by 0.30 eV). The scale of Ti is set in a metallic crystal, and carries over to other materials less well. On such scales r²SCAN's binding energies of gases were off from measurements by -0.1 to +0.1 eV for Sn, -1.2 to -0.3 eV for Ti, -1.1 to -0.3 eV for Cr, +0.3 to +0.4 eV for Fe and +0.2 to +0.9 eV for Co (at most 0.3%), and no other element was tested. A distance between such a line and another element's has that error too, and shifts between like compounds should be surer. On the molecules by which we chose the PAW files, r²SCAN's shifts differed on average from those of all-electron PySCF, whose whole core relaxes, by 0.03 eV for O (2%; 8 molecules; 0.05 eV in the final-state part alone), 0.05 eV for C (1%; 10 molecules; 0.03 eV in the final-state part alone) and 0.09 eV for Ti (3%; 3 molecules; 0.10 eV in the final-state part alone). In tests on a few insulators and semiconductors, a line moved by 0.03 eV on average and 0.16 at most with the holes twice as far apart, at the same coverage (21 holes, in PBEsol); by 0.03 eV on average and 0.10 at most with a thicker slab (9 holes, in PBEsol); by 0.01 eV on average and 0.08 at most with a finer k-mesh (15 holes, in PBEsol); by 0.03 eV on average and 0.13 at most with a cutoff of 600 eV and exact projectors (9 holes, in r²SCAN). Between our thin slabs of one compound, the distance of the substrate's own lines from each other varies by up to about 0.4 eV (0.7 in SrTiO₃). No shift of a surface species from a free molecule was checked against measurements, and such a one also has the error of the face's vacuum level. The lines are for this coverage, and include the field of the species in the other cells. In three PBEsol tests outside metals, a quarter of the coverage moved a line by 0.14 to 0.37 eV, or 14 to 27% of the species' change to the vacuum level. A line also depends on its structure: bonds 0.02 Å shorter moved one molecule's Hf 4f by 0.22 eV.", "substrate": {"about": "Its own lines are of a hole on one atom near the clean slab's middle, which is only 4 Å under its outermost atoms, moved by their initial-state shifts to the mean of that element's atoms there.", "binding_energy_eV": {"Ti 2p3/2": {"r²SCAN": 463.75, "HSE06": 464.07, "PBEsol": 463.3}, "O 1s": {"r²SCAN": 536.06, "HSE06": 536.14, "PBEsol": 536.12}}, "standard_deviation_of_those_atoms'_levels_in_r²SCAN_eV": {"Ti": 0.2, "O": 0.26}, "electronic_permittivity_in_the_slab's_middle_in_r²SCAN": 6.1, "change_of_the_vacuum_level_from_the_clean_face's_in_r²SCAN_eV": -0.62}, "lines": [{"line": "O 1s", "atom": "O1", "which_is": "O in CH3O, bonded to C, and to Ti of the surface", "atoms_like_it_with_itself": 1, "bond_lengths_ang": {"C": [1.41], "surface Ti": [1.8]}, "height_over_the_clean_face's_outermost_heavy_atom_ang": 0.8, "binding_energy_eV": {"r²SCAN": 537.01, "HSE06": 537.03, "PBEsol": 537.1}, "shifts": [{"from": "the substrate's own line", "eV": {"r²SCAN": 0.95, "HSE06": 0.89, "PBEsol": 0.99}, "initial-state_part_in_r²SCAN_eV": 0.18, "final-state_part_in_r²SCAN_eV": 0.77}, {"from": "free MeOH's O bonded to H and C", "eV": {"r²SCAN": -2.09, "HSE06": -2.07, "PBEsol": -2.08}, "initial-state_part_in_r²SCAN_eV": 1.39, "final-state_part_in_r²SCAN_eV": -3.48}], "in_r²SCAN": {"bader_charge_without_and_with_the_hole_e": [-1.09, -0.68], "species'_gain_of_bader_electrons_with_the_hole": 0.42, "correction_for_the_hole's_images_already_included_eV": 2.75}}, {"line": "C 1s", "atom": "C2", "which_is": "C in CH3O, bonded to 3 H and O", "atoms_like_it_with_itself": 1, "bond_lengths_ang": {"H": [1.09, 1.09, 1.1], "O": [1.41]}, "height_over_the_clean_face's_outermost_heavy_atom_ang": 1.7, "binding_energy_eV": {"r²SCAN": 291.93, "HSE06": 291.96, "PBEsol": 291.84}, "shifts": [{"from": "free MeOH's C bonded to 3 H and O", "eV": {"r²SCAN": -0.58, "HSE06": -0.56, "PBEsol": -0.64}, "initial-state_part_in_r²SCAN_eV": 1.31, "final-state_part_in_r²SCAN_eV": -1.89}], "in_r²SCAN": {"bader_charge_without_and_with_the_hole_e": [0.48, -0.57], "species'_gain_of_bader_electrons_with_the_hole": 0.25, "correction_for_the_hole's_images_already_included_eV": 2.99}}, {"line": "Ti 2p3/2", "atom": "Ti3", "which_is": "surface Ti bonded to 5 O, and to O of the species", "atoms_like_it_with_itself": 1, "bond_lengths_ang": {"O": [1.96, 1.97, 1.98, 1.98, 2.23], "species O": [1.8]}, "height_over_the_clean_face's_outermost_heavy_atom_ang": -1.0, "doubt": "Its energy was slow to settle, probably as electrons drifted into a level that the hole pulls down. So every functional's value may include some or all of that transfer, and a measured line may be split, or lie higher. ", "binding_energy_eV": {"r²SCAN": 463.82, "HSE06": 464.1, "PBEsol": 463.39}, "shifts": [{"from": "the substrate's own line", "eV": {"r²SCAN": 0.07, "HSE06": 0.02, "PBEsol": 0.1}, "initial-state_part_in_r²SCAN_eV": -0.14, "final-state_part_in_r²SCAN_eV": 0.21}], "in_r²SCAN": {"bader_charge_without_and_with_the_hole_e": [2.31, 2.1], "correction_for_the_hole's_images_already_included_eV": 2.6}}, {"line": "O 1s", "atom": "O4", "which_is": "surface O bonded to H and 2 Ti", "atoms_like_it_with_itself": 1, "bond_lengths_ang": {"H": [0.97], "Ti": [2.02, 2.02]}, "height_over_the_clean_face's_outermost_heavy_atom_ang": 0.0, "binding_energy_eV": {"r²SCAN": 537.27, "HSE06": 537.34, "PBEsol": 537.21}, "shifts": [{"from": "the substrate's own line", "eV": {"r²SCAN": 1.21, "HSE06": 1.2, "PBEsol": 1.1}, "initial-state_part_in_r²SCAN_eV": -0.03, "final-state_part_in_r²SCAN_eV": 1.24}], "in_r²SCAN": {"bader_charge_without_and_with_the_hole_e": [-1.26, -0.79], "correction_for_the_hole's_images_already_included_eV": 2.63}}], "agreement_of_the_functionals": {"shifts_whose_sign_they_agree_on": 4, "shifts_whose_sign_they_disagree_on": 0, "other_shifts_within_0.1_eV_of_zero_in_one_or_more": 1, "their_mean_span": "0.08 eV, or 8% of the shifts' mean size"}, "clean_face's_top_atoms'_binding_energies_in_r²SCAN_eV": ["O bonded to 2 Ti, 0.0 Å deep: 535.33", "Ti bonded to 6 O, 1.1 Å deep: 463.20", "O bonded to 3 Ti, 1.1 Å deep: 536.12", "Ti bonded to 5 O, 1.4 Å deep: 463.79", "O bonded to 3 Ti, 2.6 Å deep: 535.43"], "structure": {"about": "In Å, with z along the outward normal. The atoms with lines are numbered, and the rest of the species and the slab's nearest atoms follow.", "cell_ang": [[10.972, 0.0, 0.0], [3.312, 10.46, 0.0], [0.0, 0.0, 23.0]], "atoms": ["O1 0.00 0.00 0.00", "C2 0.71 0.82 0.89", "Ti3 -0.17 0.02 -1.79", "O4 1.70 -2.52 -0.75", "H 0.37 1.86 0.81", "H 0.55 0.47 1.92", "H 1.79 0.77 0.68", "H 1.27 -1.97 -0.08", "O -0.67 -1.87 -1.97", "O -2.13 0.14 -1.93", "O 0.32 1.93 -1.93", "O 1.80 -0.06 -2.00", "Ti 3.03 -1.63 -1.99", "Ti 0.46 -3.53 -1.98", "O -0.17 0.05 -4.02", "O 1.77 -2.61 -3.34", "O 4.11 -3.32 -1.90", "O 1.74 -5.06 -1.90", "O 4.11 -0.82 -0.81", "O -0.64 -4.31 -0.81", "Ti -2.56 -1.69 -2.25", "Ti 2.19 1.79 -2.26", "O 0.28 4.39 -0.78", "O -2.07 2.63 -0.79", "Ti -0.91 3.52 -1.87", "Ti -3.27 1.79 -1.86"]}, "run_times": ["the ground state of a slab in VASP, in PBEsol and then r²SCAN, with its answer to a field (132 atoms): 1,096 s on 16 vCPUs (Intel Xeon).", "the ground state of a slab in VASP, in PBEsol and then r²SCAN and then HSE06 (132 atoms): 3,195 s on 16 vCPUs (Intel Xeon).", "a core hole of a slab in VASP, in PBEsol and then r²SCAN, 4 runs (132 atoms): 642 to 819 s each on 16 vCPUs (AMD EPYC, Intel Xeon).", "a core hole of a slab in VASP, in PBEsol and then r²SCAN and then HSE06, 4 runs (132 atoms): 2,302 to 6,378 s each on 16 vCPUs (AMD EPYC, Intel Xeon)."]}